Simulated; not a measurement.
{"formula": "K2MnIn2O6", "space_group": "C2/m", "property": "magnetic ground state among collinear orders", "method": {"name": "r²SCAN+U (U = 1.7 eV on Mn)", "program": "dft", "known_error": "On oxides and halides with a U in our tests, it told rightly whether a magnet has a net moment or is an antiferromagnet in 158 of 184, missed measured ordered moments by 0.3 μB on average, and gave an order to 10 of 11 that really have none. Its competing phases and elements may have used any of our builds. Put on one zero, their energies agreed within 0.13 meV per atom in nine of ten, but about one magnetic run in fifty ended in another state."}, "notes": ["The moments are spins alone, and a site's is that within a sphere whose radius is about 0.4 of its atom's shortest bond.", "A label such as O2 counts that element's sites, in the structure's order.", "In our tests on oxides, the gap in r²SCAN with a U missed measured ones by 0.5 eV on average, and was about as often too wide as too narrow."], "caution": "Some of these results are doubtful; see the notes after them.", "values": {"magnetic_order": "antiferromagnetic", "kind_of_order_is_decided_in_this_method": true, "net_moment_μB_per_formula_unit": 0.0, "site_moments_μB": {"Mn": [2.76, -2.76], "O2": [0.04, -0.04]}, "list_of_orders": [{"order": "the ground state's order (spins opposed in all of the Mn–Mn pairs at 5.44 Å, none at 5.48 Å and none at 6.47 Å)", "energy_meV_per_magnetic_atom": -4.8}, {"order": "spins opposed in all of the Mn–Mn pairs at 5.44 Å, none at 5.48 Å and all at 6.47 Å", "energy_meV_per_magnetic_atom": -4.7}, {"order": "spins opposed in half of the Mn–Mn pairs at 5.44 Å, all at 5.48 Å and none at 6.47 Å", "energy_meV_per_magnetic_atom": -4.3}, {"order": "spins opposed in half of the Mn–Mn pairs at 5.44 Å, all at 5.48 Å and all at 6.47 Å", "energy_meV_per_magnetic_atom": -4.3}, {"order": "parallel spins", "energy_meV_per_magnetic_atom": 0}]}, "structure": {"cell": {"a": 5.483, "b": 9.397, "c": 6.471, "beta": 106.35}, "sites": [["K", "4g", 0, 0.1679, 0], ["Mn", "2c", 0, 0, 0.5], ["In", "4h", 0, 0.3348, 0.5], ["O", "4i", 0.2407, 0, 0.3298], ["O", "8j", 0.2065, 0.1516, 0.6712]], "relaxed_in": "r²SCAN+U (U = 1.7 eV on Mn)", "starting_structure": "a calculated one from the Alexandria database"}, "ground_state": {"method": "r²SCAN+U", "program": "dft", "energy_above_hull_meV_per_atom": 25}, "notes_on_the_results": {"notes": ["By their coarse meshes of k-points, the list's energies can be several meV off.", "Spins are opposed in all of the Mn–Mn pairs at 5.44 Å and in none at 5.48 Å. The spins form alternating (010) layers, 4.7 Å apart.", "This is the lowest state found from seven collinear starts. The list's distances and energies, per Mn, are from rougher runs with fewer k-points, on the structure relaxed from parallel spins. With the full k-points, and relaxed only where that promised a gain, this state lies 4.7 meV per Mn below parallel spins. Relaxing this order promised next to no gain, so its structure is the one to which the parallel start relaxed. The list leaves out further states, from 0.0 up."]}}